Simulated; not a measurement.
{"formula": "BiGa2Al(BO3)4", "space_group": "C2", "property": "second-order optical susceptibility", "method": {"name": "r²SCAN perturbation theory to third order, for the electrons at low frequency with the ions held", "program": "The DFT code, with our own scripts for the figures over directions", "known_error": "In our tests on 17 crystals with gaps over 1.5 eV in r²SCAN, a main entry was typically 15% from the one measured with infrared light and at worst 3 times it, in NaNO₂, and small entries were far rougher."}, "notes": ["The response has local fields but no excitons, and keeps r²SCAN's own gap, which is about 4.8 eV on its k-mesh, though a mesh can miss the band edges.", "d is half of χ⁽²⁾, in Voigt's notation with x along a, y along b and z normal to both. Symmetry, and Kleinman's at low frequency, gives the entries that aren't listed, and all change sign in the inverted crystal.", "A powder's d is Kurtz and Perry's root mean square over orientations, which ignores phase matching. The largest d is a size, without its sign.", "Miller's ratio is the powder's d over the cube of the mean linear susceptibility.", "Where a cation has a lone pair, as Pb, Bi and Sn can, r²SCAN can greatly overstate the polar distortion, as it did in PbTiO₃ and Sn₂P₂S₆.", "The tests that give the known error had no compound of Bi.", "The values leave out spin–orbit coupling.", "The remaining notes are on the crystal's structure and ground state.", "With spin–orbit coupling a gap in r²SCAN is usually too narrow, so it needn't be nearer the real one than the gap without."], "values": {"powder_d_pm_per_V": 2.43, "largest_d_with_pump_and_harmonic_polarised_alike_pm_per_V": 3.53, "light_polarised_for_that_d": "at θ = 54° from z and φ = 142° from x", "d_pm_per_V": {"d22": 3.5, "d16": -2.0, "d23": -1.68, "d14": 1.68}, "refractive_indices_for_light_polarised": {"at θ = 43° from z and φ = 0° from x": 1.84, "at θ = 47° from z and φ = 180° from x": 1.932, "along b": 1.938}, "miller_ratio_pm_per_V": 0.134}, "structure": {"cell": {"a": 7.351, "b": 9.45, "c": 6.007, "beta": 113.42}, "sites": [["Bi", "2a", 0, -0.0005, 0], ["Ga", "4c", 0.2248, 0.2219, 0.5557], ["Al", "2a", 0, 0.554, 0], ["B", "2b", 0, 0.4998, 0.5], ["B", "2b", 0, 0.9442, 0.5], ["B", "4c", 0.222, 0.2776, 0.0556], ["O", "2b", 0, 0.0896, 0.5], ["O", "2b", 0, 0.3535, 0.5], ["O", "4c", 0.0672, 0.5717, 0.3461], ["O", "4c", 0.0919, 0.8763, 0.3731], ["O", "4c", 0.1719, 0.2013, 0.2169], ["O", "4c", 0.1975, 0.421, 0.0286], ["O", "4c", 0.1999, 0.7031, 0.0842]], "relaxed_in": "r²SCAN", "starting_structure": "a calculated one from the Materials Project"}, "ground_state": {"method": "r²SCAN", "program": "dft", "energy_above_hull_meV_per_atom": 8, "magnetic_order": "none"}, "notes_on_the_results": {"notes": ["The remaining notes are on the crystal's structure and ground state.", "Without spin–orbit coupling, a wide gap in r²SCAN of an oxide of Bi is typically within about 10% of the measured edge of absorption."]}, "run_times": {"this_property": ["r²SCAN DFPT Raman tensors and χ⁽²⁾ with their ground state (20 atoms, 3×3×3 k-mesh, further k-points of its own for the field's response): 74 s on 16 vCPUs (Intel Xeon)."]}}